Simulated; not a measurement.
{"formula": "SrY4Si3O13", "space_group": "P6_3", "property": "large polarons", "method": {"name": "r²SCAN, by Fröhlich's model and Feynman's solution of it, from the band masses, the Born charges and the vibrations at Γ", "program": "dft", "known_error": "In our tests on six simple semiconductors and halides, the electrons' coupling lay within 20% of the value that follows from measurements in five (listed by Devreese, arXiv:cond-mat/0004497) and was half of it in CuCl (whose measured phonon we took from memory), and holes, edges of d or f bands and compounds of Pb, Bi or Po weren't tested."}, "notes": ["The remaining notes are on the crystal's structure and ground state.", "The gap in r²SCAN is typically 20 to 30% too narrow, by our tests."], "caution": "Some of these results are doubtful; see the notes after them.", "structure": {"cell": {"a": 9.363, "c": 6.901}, "sites": [["Sr", "2b", "1/3", "2/3", -0.0001], ["Y", "2b", "1/3", "2/3", 0.5007], ["Y", "6c", 0.0052, 0.2368, 0.752], ["Si", "6c", 0.0254, 0.3932, 0.2482], ["O", "2a", 0, 0, 0.2385], ["O", "6c", 0.0796, 0.3227, 0.4335], ["O", "6c", 0.0994, 0.3447, 0.0618], ["O", "6c", 0.1171, 0.5929, 0.2739], ["O", "6c", 0.1726, 0.6944, 0.7284]], "relaxed_in": "r²SCAN", "starting_structure": "a guess, made by putting other elements into another crystal's structure, and relaxing or resizing it with learned potentials"}, "values": {"electron_frohlich_coupling": null, "electron_polaron_binding_meV": null, "electron_polaron_mass_m_e": null, "hole_frohlich_coupling": null, "hole_polaron_binding_meV": null, "hole_polaron_mass_m_e": null, "mean_longitudinal_polar_phonon_meV": null}, "ground_state": {"method": "r²SCAN", "program": "dft", "energy_above_hull_meV_per_atom": 0, "magnetic_order": "none"}, "notes_on_the_results": {"notes": ["A vibration at Γ is too near zero to tell whether the crystal would distort. It lies at 12i cm⁻¹, and its kinetic energy is 47% Y and 43% O. The model can't be solved with that vibration. ε∞, which doesn't depend on the vibrations, is 3.39."]}, "run_times": {"this_property": ["r²SCAN DFPT Γ-point phonons, permittivity and Born charges with their ground state (42 atoms, 36 k-points, further k-points of its own for the field's response): 2.4 min on 16 vCPUs (AMD EPYC).", "r²SCAN single point with band energies, 2 runs (42 atoms, 36 k-points): 65 s (bands at 49 k-points) and 3.0 min (bands at 197 k-points) on 16 vCPUs (Intel Xeon).", "r²SCAN single point with band energies (42 atoms, 36 k-points, bands at 1 k-point): 41 s on 4 vCPUs (Intel Xeon).", "Together these used 1.8 vCPU-hours."]}}